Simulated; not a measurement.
{"formula": "KInBr4", "space_group": "Pnna", "property": "point defect", "of": {"defect": "Zn on In's site"}, "method": {"name": "r²SCAN+rVV10 supercell at one k-point, searched from several starting structures in PBEsol, corrected for its size, and set against HSE06's band edges", "program": "VASP 6.6.1, with our DFT code for the band edges and the permittivity, and pydefect 0.10.1 for the correction", "known_error": "Twenty-four acceptors' levels were 0.26 eV from measured ones on average, and mostly too deep; formation energies were 0.5 eV off for Schottky and Frenkel pairs, nearly all in halides, and a like calculation of neutral oxygen vacancies was 0.8 eV off."}, "notes": ["Charges from +3 to −1 were calculated, in a supercell of 48 atoms whose images lie 12.9 Å apart. There, at one mean-value k-point, away from Γ, VASP relaxed 18 defect structures with PBEsol, and then, with r²SCAN+rVV10, the best at each charge that the defect held. A relaxation stops, often at its first step in the second functional, once it is predicted to gain under 4 meV more in the first or 8 meV in the second, and that gain is counted. One that runs out of steps may have up to 50 meV left. The size correction (after Kumagai and Oba) uses a static permittivity of 5.0 to 5.7 by axis.", "This Zn has no valence electron left to give once the defect's charge is −1, so at +1 the further holes are on the host's atoms. Only the nearest neighbours are listed, so longer bonds may be left out.", "The remaining notes are on the crystal's structure and ground state.", "The gap of a halide in r²SCAN+rVV10 is typically 25 to 35% too narrow, by our tests."], "caution": "Some of these results are doubtful; see the notes after them.", "values": {"stable_charges": null, "transition_levels": null, "formation_energy_with_fermi_level_at_valence_band_top_eV": null, "formation_energy_with_fermi_level_in_mid_gap_eV": null}, "structure": {"cell": {"a": 7.864, "b": 10.199, "c": 10.325}, "sites": [["K", "4d", 0.177, 0.25, 0.25], ["In", "4c", 0.25, 0, 0.6793], ["Br", "8e", 0.0049, 0.546, 0.3208], ["Br", "8e", 0.1521, 0.6923, 0.9549]], "relaxed_in": "r²SCAN+rVV10", "starting_structure": "a measured one from the Crystallography Open Database"}, "ground_state": {"method": "r²SCAN+rVV10", "program": "our DFT code", "energy_above_hull_meV_per_atom": 0, "magnetic_order": "none"}, "notes_on_the_results": {"notes": ["The band edges are HSE06's, by our DFT code, 4.1 eV apart. Aligned by the mean electrostatic potential, HSE06's valence-band top lies 0.46 eV below r²SCAN+rVV10's, and its conduction-band bottom 0.25 eV above r²SCAN+rVV10's, whose gap is 3.38 eV with the supercell's settings. Unless it is said below, a deep level stays put while those edges move, so its depth changes by that edge's shift.", "The defect's levels aren't settled, since at a charge of +3 and +2 the whole cell rearranged. Started from the same rearrangement, the perfect supercell gains nothing that matters in PBEsol, so the rearrangement is the defect's own, and reaches too far for this cell.", "The study goes on without counting those runs of the defect, so none of the numbers below is settled. That leaves no calculated state at a charge of +3 and +2, though one there may be stable. It may lie far lower, so any formation energy below may be far too high, and any charge beyond those that were calculated is a guess. As the Fermi level rises through the gap, the defect's charge goes from +1 to 0, then −1. (+1/0) lies 0.82 eV above the valence-band top and 3.27 eV below the conduction-band bottom. (0/−1) lies 1.20 eV above the valence-band top and 2.90 eV below the conduction-band bottom. A missing state could only deepen the acceptor level.", "At a charge of −1, it has 4 Br at 2.40 Å, where In had 4 Br at 2.52 Å. At a charge of 0, with one unpaired electron and 93% of the atoms' spin on two Br, it has 4 Br at 2.32 to 2.50 Å, where In had 4 Br at 2.52 Å, and lies 0.4 Å off the site. At a charge of +1, it has 4 Br at 2.31 to 2.64 Å, where In had 4 Br at 2.52 Å (of which 1 Br is now 3.82 Å away), and lies 1.3 Å off the site, and one Br atom has moved 2.6 Å off its site, and two Br have formed a bond of 2.51 Å.", "Formation energy, not settled: 1.26 eV with the Fermi level in mid-gap (1.29 eV at the valence-band top and −0.78 eV at the conduction-band bottom), under the conditions of growth that favour the defect most, with chemical potentials, counted from the elements at 0 K, of −0.98 eV for Zn and −0.79 eV for In, in equilibrium with Br₂ gas at 1000 K and 1 bar, solid InBr₃ from the Materials Project and solid K₂ZnBr₄ from the Materials Project. Where the energy is below zero, the defect would form until it had moved the Fermi level.", "At a charge of 0 the defect can capture an electron from the conduction-band bottom, which frees 2.90 eV. Its luminescence isn't settled, since its levels aren't, so these numbers are only for information. The atoms then move, by 9.2 amu^½ Å in mass-weighted distance, and give 1.32 eV to phonons, so the emission peaks at 1.58 eV. Of that relaxation, 0.27 eV is the correction for the cell's size, mostly for the ions' polarisation beyond it. The motion and its forces are only those within the cell. By the forces that set off that motion, the phonons' mean energy is 17 meV, and so the Huang–Rhys factor is 76. That makes the band 0.36 eV wide at half its height in the cold, and 0.63 eV at 300 K. The two states' parabolas cross 0.47 eV up, which is the classical barrier to capture without light. Any error in HSE06's gap passes into these energies.", "At a charge of +3, +2 and +1 at least one starting structure didn't settle, or rearranged the whole cell, and is left out.", "These further numbers aren't settled. States at a charge of +3 and +2 aren't counted, since the whole cell rearranged. If they are counted, then by r²SCAN+rVV10's own states, at +3, +2, +1, 0 and −1, the uncounted state at a charge of +3 misses being stable by 0.08 eV, and the uncounted state at a charge of +2 misses being stable by 0.56 eV. A carrier in a wide orbital is counted from its band edge there, and moves with it from r²SCAN to HSE06. The energy of so spread a hole depends on the cell. At its one k-point, the perfect crystal's highest filled level lies 0.02 eV below the valence-band top."]}, "run_times": {"this_property": ["Our DFT code, r²SCAN single point (24 atoms, 3×3×3 k-mesh): 20 s on 4 vCPUs (AMD EPYC).", "Our DFT code, r²SCAN single point (24 atoms, 54 k-points): 12 s on 16 vCPUs (AMD EPYC).", "Our DFT code, r²SCAN single point with band energies (24 atoms, 3×3×3 k-mesh, bands at 47 k-points): 15 s on 16 vCPUs (AMD EPYC).", "Our DFT code, r²SCAN single point with band energies (24 atoms, 3×3×3 k-mesh, bands at 4 k-points): 34 s on 4 vCPUs (AMD EPYC).", "Our DFT code, HSE06 single point (24 atoms, 8 k-points): 1.8 min on 32 vCPUs (Intel Xeon).", "Our DFT code, r²SCAN single point with band energies (24 atoms, 36 k-points, bands at 4 k-points): 8 s on 16 vCPUs (AMD EPYC).", "Our DFT code, r²SCAN DFPT Γ-point phonons, permittivity and Born charges with their ground state (24 atoms, 3×3×3 k-mesh, further k-points of its own for the field's response): 1.8 min on 16 vCPUs (Intel Xeon).", "pydefect, finite-size charge corrections, 22 runs: 1 to 3 s each on 4 vCPUs (AMD EPYC), summing to 48 s.", "Its runs, timed or not, include those on the perfect crystal, and any on an element, but not those behind its hull of competing phases."]}}